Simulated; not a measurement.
{"formula": "KNb3O6(SeO3)2", "space_group": "Pbcm", "property": "spin–orbit splittings at the band edges", "method": {"name": "r²SCAN with spin–orbit coupling", "program": "dft", "known_error": "In our tests on 11 semiconductors with no atom heavier than tellurium, r²SCAN's split-off energies were typically 5% under the measured ones (in Carrier and Wei, arXiv:cond-mat/0403409), while its gaps are usually too narrow, and its spin splittings have had only one test against measurement (Sakano et al., arXiv:1205.3005)."}, "notes": ["The bands, and so the gap, were made self-consistent with spin–orbit coupling, with no atom moved.", "The crystal has an inversion, which with time reversal keeps every level twofold, so no band's spins are split.", "Coordinates of k are in the reciprocal axes of the conventional cell.", "The remaining notes are on the crystal's structure and ground state.", "The gap in r²SCAN is typically 20 to 30% too narrow, by our tests."], "structure": {"cell": {"a": 3.981, "b": 14.912, "c": 17.287}, "sites": [["K", "4d", 0.2071, 0.0685, 0.25], ["Nb", "4d", 0.2631, 0.7894, 0.25], ["Nb", "8e", 0.2584, 0.6482, 0.0669], ["Se", "8e", 0.4104, 0.0817, 0.6013], ["O", "4c", 0.6859, 0.25, 0], ["O", "4d", 0.1904, 0.2977, 0.25], ["O", "8e", 0.1916, 0.1419, 0.0675], ["O", "8e", 0.3037, 0.5669, 0.5289], ["O", "8e", 0.3071, 0.6039, 0.673], ["O", "8e", 0.3134, 0.7034, 0.168], ["O", "8e", 0.3204, 0.5259, 0.128]], "relaxed_in": "r²SCAN", "starting_structure": "a calculated one from the Materials Project"}, "values": {"r²SCAN_gap_without_the_coupling_eV": 2.86, "r²SCAN_gap_with_the_coupling_eV": 2.86, "valence_top_at": "near k = (0.5, 0, 0.17)", "conduction_bottom_at": "near k = (0, 0.42, 0)", "valence_spin_splitting_meV": 0, "valence_spin_splitting_coefficient_α_eV_Å": 0, "conduction_spin_splitting_meV": 0, "conduction_spin_splitting_coefficient_α_eV_Å": 0}, "ground_state": {"method": "r²SCAN", "program": "dft", "energy_above_hull_meV_per_atom": 0, "magnetic_order": "none"}, "notes_on_the_results": {"notes": ["Without the coupling, neither edge is a threefold level that lies clear of the other bands, so no split-off energy is given."]}, "run_times": {"this_property": ["r²SCAN+SOC single point with band energies (72 atoms, 10 k-points, with a search for the band edges over many further k-points): 3.0 min on 16 vCPUs (Intel Xeon)."]}}